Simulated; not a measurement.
{"formula": "PdPtCuSn", "space_group": "I-4m2", "property": "Bader charges", "method": {"name": "r²SCAN, with Bader's analysis of the density", "program": "our DFT code", "known_error": "In our tests on over 100 crystals, our DFT code's and VASP's mean charges of an element differed by 0.01 e in the median, and by about 0.3 e at most, in perchlorates, where our DFT code's match a calculation with all the electrons."}, "notes": ["A Bader charge is not an oxidation state: in a salt it's usually smaller, and in an alloy it also counts how the atoms share the space.", "Our own script averages the atoms' charges, and gives any maximum of the density on a bond between two like atoms of a non-metal or metalloid to those atoms.", "Electrons between the atoms, as in an electride, count as an atom's unless the density has a maximum there.", "The values leave out spin–orbit coupling."], "values": {"mean_charges_e": {"Pd": -0.32, "Pt": -0.8, "Cu": 0.24, "Sn": 0.89}, "mean_basin_volumes_Å3": {"Pd": 16.0, "Pt": 19.1, "Cu": 11.5, "Sn": 15.0}}, "structure": {"cell": {"a": 4.052, "c": 7.508}, "sites": [["Pd", "2a", 0, 0, 0], ["Pt", "2b", 0, 0, 0.5], ["Cu", "2c", 0, 0.5, 0.25], ["Sn", "2d", 0, 0.5, 0.75]], "relaxed_in": "r²SCAN", "starting_structure": "a calculated one from the Alexandria database"}, "ground_state": {"method": "r²SCAN", "program": "our DFT code", "energy_above_hull_meV_per_atom": 38, "magnetic_order": "none"}, "run_times": {"this_property": ["Our DFT code, r²SCAN single point with Bader charges (4 atoms, 3,456 k-points): 20 s on 4 vCPUs (AMD EPYC)."]}}